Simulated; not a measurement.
{"formula": "Na2MoO3(SeO3)", "space_group": "P2_13", "property": "large polarons", "method": {"name": "r²SCAN, by Fröhlich's model and Feynman's solution of it, from the band masses, the Born charges and the vibrations at Γ", "program": "dft", "known_error": "In our tests on six simple semiconductors and halides, the electrons' coupling lay within 20% of the value that follows from measurements in five (listed by Devreese, arXiv:cond-mat/0004497) and was half of it in CuCl (whose measured phonon we took from memory), and holes, edges of d or f bands and compounds of Pb, Bi or Po weren't tested."}, "notes": ["Spin–orbit coupling is left out. Where an edge is made of the levels of Se, other than s levels, it can change that carrier's mass severalfold, and the other values change with the mass.", "Masses are in electron masses, at the polar phonons' energy from each band edge, and α is the Fröhlich coupling. The model leaves out short-range forces, which can trap a carrier whatever its α.", "The remaining notes are on the crystal's structure and ground state.", "In a wide-gap oxide of Ti, V, Nb, Ta, Mo or W, the gap in r²SCAN is typically 0 to 15% below the measured edge of absorption, by our tests."], "caution": "Some of these results are doubtful; see the notes after them.", "values": {"electron_frohlich_coupling": 11.2, "electron_polaron_binding_meV": null, "electron_polaron_mass_m_e": null, "hole_frohlich_coupling": 17.4, "hole_polaron_binding_meV": null, "hole_polaron_mass_m_e": null, "mean_longitudinal_polar_phonon_meV": 50}, "structure": {"cell": {"a": 8.339}, "sites": [["Na", "4a", 0.2523, 0.2523, 0.2523], ["Na", "4a", 0.467, 0.467, 0.467], ["Mo", "4a", 0.008, 0.008, 0.008], ["Se", "4a", 0.6732, 0.6732, 0.6732], ["O", "12b", 0.0046, 0.2558, 0.0999], ["O", "12b", 0.0136, 0.5778, 0.6893]], "relaxed_in": "r²SCAN", "starting_structure": "a measured one from the Crystallography Open Database"}, "ground_state": {"method": "r²SCAN", "program": "dft", "energy_above_hull_meV_per_atom": 0, "magnetic_order": "none"}, "notes_on_the_results": {"notes": ["ε∞ is 3.11 and ε₀ is 8.74, and 1/ε∞ − 1/ε₀, as a mean over directions, is 0.207. The longitudinal polar modes that screen most lie between 22 and 110 meV. One mean stands for them only roughly.", "Electrons, at Γ: the conductivity mass is 9.6, and α uses ⟨√m⟩² = 9.7. Summed over the polar modes, α is 11.16, and with a mean phonon of 50 meV the length √(ħ/2mω) is 2.8 Å. The polaron is bound by 809 meV, and its mass is 1900. The polaron's binding and mass count as no value, since so strongly coupled a carrier may well trap itself and hop, which a large polaron's model doesn't describe.", "Holes, at X: the conductivity mass is 9.5, and α uses ⟨√m⟩² = 23, over 2 bands. Summed over the polar modes, α is 17.36, and with a mean phonon of 50 meV the length √(ħ/2mω) is 1.8 Å. The polaron is bound by 1750 meV, and its mass is 27000. With the band's anisotropy, the coupling is taken to add to the polaron's mass as α = 20.05 would in a round band. The bands' mixing, which is left out, would make the polaron heavier. By direction and band, the masses run from about 6.4 to 290 or more, so one mass stands for them only roughly. The polaron's binding and mass count as no value, since so strongly coupled a carrier may well trap itself and hop, which a large polaron's model doesn't describe."]}, "run_times": {"this_property": ["r²SCAN DFPT Γ-point phonons, permittivity and Born charges with their ground state (40 atoms, 3×3×3 k-mesh): 34 min on 16 vCPUs (Intel Xeon).", "r²SCAN single point with band energies, 2 runs (40 atoms, 3×3×3 k-mesh, bands at 56 k-points): 61 to 76 s each on 16 vCPUs (Intel Xeon).", "Together these used 9.6 vCPU-hours."]}}